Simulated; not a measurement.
{"formula": "YSeF", "space_group": "P2_1/m", "property": "dielectric response", "method": {"name": "r²SCAN perturbation theory, at 0 K", "program": "dft", "known_error": "In our tests against measurements, in r²SCAN, electronic permittivities of main-group and closed-shell compounds were typically 4% too high (65 crystals), and static ones under 20 were 4% off (85, mostly measured at room temperature)."}, "notes": ["The indices and the reflectance, at normal incidence, hold well below the gap and above the vibrations, and the polarisability is by Clausius and Mossotti's relation. A single permittivity is a mean over directions, and the single index and the reflectance follow from the mean electronic permittivity. The principal indices are listed lowest first, and the birefringence is their spread.", "Tensors have x along a and y in the plane of a and b, and a Born tensor is that of the atom at its site's listed position, with a row for each direction of the field. An element's sites are numbered in the structure's order.", "The listed frequencies are harmonic, at Γ and transverse, with each degenerate set given once. Stability away from Γ wasn't calculated.", "The remaining notes are on the crystal's structure and ground state.", "The gap in r²SCAN is typically 20 to 30% too narrow, by our tests."], "caution": "Some of these results are doubtful; see the notes after them.", "structure": {"cell": {"a": 9.982, "b": 4.086, "c": 13.033, "beta": 104.73}, "sites": [["Y", "2e", 0.0389, 0.25, 0.3799], ["Y", "2e", 0.377, 0.25, 0.8864], ["Y", "2e", 0.5443, 0.25, 0.3726], ["Y", "2e", 0.8831, 0.25, 0.8609], ["Se", "2e", 0.1602, 0.25, 0.9885], ["Se", "2e", 0.3289, 0.25, 0.4819], ["Se", "2e", 0.5868, 0.25, 0.7708], ["Se", "2e", 0.7579, 0.25, 0.2642], ["F", "2e", 0.0859, 0.25, 0.2062], ["F", "2e", 0.5503, 0.25, 0.0444], ["F", "2e", 0.9128, 0.25, 0.6935], ["F", "2e", 1.0189, 0.25, 0.5501]], "relaxed_in": "r²SCAN", "starting_structure": "a calculated one from the Materials Project"}, "values": {"static_permittivity": 13.3, "electronic_permittivity": 4.85, "ionic_permittivity": 8.43, "refractive_index": 2.2, "principal_refractive_indices": [2.158, 2.167, 2.278], "birefringence": 0.12, "reflectance_below_the_gap": 0.141, "electronic_polarisability_Å3_per_formula_unit": 8.62, "static_permittivity_tensor": [[13.1, 0, -0.4], [0, 13.4, 0], [-0.4, 0, 13.4]], "electronic_permittivity_tensor": [[5.18, 0, 0.08], [0, 4.66, 0], [0.08, 0, 4.71]], "born_charges_e": [{"site": "Y1", "mean": 4.27, "tensor": [[5.16, 0, 0.7], [0, 3.57, 0], [0.53, 0, 4.07]]}, {"site": "Y2", "mean": 3.89, "tensor": [[3.85, 0, -0.62], [0, 3.74, 0], [-0.45, 0, 4.08]]}, {"site": "Y3", "mean": 3.45, "tensor": [[2.76, 0, -0.74], [0, 4.06, 0], [-0.59, 0, 3.55]]}, {"site": "Y4", "mean": 3.93, "tensor": [[4.09, 0, 0.68], [0, 3.71, 0], [0.51, 0, 3.99]]}, {"site": "Se1", "mean": -2.25, "tensor": [[-2.85, 0, 0.12], [0, -1.81, 0], [0.41, 0, -2.1]]}, {"site": "Se2", "mean": -2.34, "tensor": [[-2.57, 0, -0.2], [0, -2.21, 0], [-0.24, 0, -2.24]]}, {"site": "Se3", "mean": -2.37, "tensor": [[-2.62, 0, -0.28], [0, -2.24, 0], [-0.49, 0, -2.26]]}, {"site": "Se4", "mean": -2.18, "tensor": [[-2.71, 0, -0.07], [0, -1.86, 0], [-0.1, 0, -1.97]]}, {"site": "F1", "mean": -1.65, "tensor": [[-1.27, 0, 0.36], [0, -1.9, 0], [0.41, 0, -1.79]]}, {"site": "F2", "mean": -1.69, "tensor": [[-1.21, 0, -0.46], [0, -1.86, 0], [-0.52, 0, -2.01]]}, {"site": "F3", "mean": -1.56, "tensor": [[-1.31, 0, 0.26], [0, -1.61, 0], [0.29, 0, -1.75]]}, {"site": "F4", "mean": -1.49, "tensor": [[-1.32, 0, 0.24], [0, -1.6, 0], [0.25, 0, -1.55]]}], "infrared_active_frequencies_cm-1": [41, 56, 57, 63, 78, 79, 92, 116, 122, 125, 131, 135, 149, 151, 155, 156, 166, 173, 180, 184, 187, 187, 198, 220, 230, 251, 256, 279, 314, 338, 361, 452, 470], "permittivity_that_each_adds": [0.11, 0.1, 0.01, 0.01, 0.27, 0.22, 0.01, 0.11, 0.06, 0.55, 0.04, 0.07, 0.01, 0.12, 0.87, 0.58, 0.92, 0.27, 0.01, 0.36, 1.47, 0.23, 0.36, 0.0, 0.32, 0.2, 0.45, 0.39, 0.19, 0.06, 0.03, 0.01, 0.0], "other_optical_frequencies_cm-1": [60, 62, 65, 67, 79, 85, 89, 96, 100, 109, 120, 123, 125, 129, 129, 151, 154, 156, 159, 169, 173, 194, 196, 198, 212, 231, 238, 242, 257, 327, 342, 366, 434, 453, 466, 468], "highest_polar_longitudinal_frequency_cm-1": 470}, "ground_state": {"method": "r²SCAN", "program": "dft", "energy_above_hull_meV_per_atom": 12, "magnetic_order": "none"}, "notes_on_the_results": {"notes": ["The k-mesh may be coarse for the vibrations. It wasn't refined further, since a small error in their forces would change the static permittivity by under 4%.", "Of the 8.43 that the ions add to the mean permittivity, 1.47 comes from the vibration at 187 cm⁻¹ (kinetic energy 44% Y, 34% Se and 22% F), 0.92 from that at 166 cm⁻¹ (42% Se, 40% Y and 17% F) and 0.87 from that at 155 cm⁻¹ (61% Y and 39% Se). The lowest vibration that adds 0.1 or more is at 41 cm⁻¹ (58% Y, 31% Se and 11% F), and adds 0.11. The polar vibrations' mean frequency, weighted by what each adds and taken over inverse squares, is 139 cm⁻¹.", "The lowest optical vibration's kinetic energy is 58% Y, 31% Se and 11% F, and the highest one's 97% F.", "The structure's symmetry forbids piezoelectricity."]}, "run_times": {"this_property": ["r²SCAN DFPT Γ-point phonons, permittivity and Born charges with their ground state (24 atoms, 36 k-points, further k-points of its own for the field's response): 3.0 min on 16 vCPUs (AMD EPYC)."]}}